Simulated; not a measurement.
{"formula": "YOF", "space_group": "P2_1/c", "property": "point defect", "of": {"defect": "F vacancy"}, "method": {"name": "DD-RSH-CAM supercell at one k-point, with the atoms held where r²SCAN left them after a search in PBEsol, and corrected for its size", "program": "VASP 6.6.1, with our DFT code for the band gap and the permittivities, and pydefect 0.10.1 for the correction", "known_error": "Seven anion vacancies' levels were 0.2 eV from measured ones on average."}, "notes": ["Charges from +1 to −3 were calculated, in a supercell of 72 atoms whose images lie 10.2 Å apart. There, at one mean-value k-point, away from Γ, VASP relaxed eleven defect structures with PBEsol, and then, with r²SCAN, the best at each charge that the defect held. A relaxation stops, often at its first step in the second functional, once it is predicted to gain under 4 meV more in the first or 8 meV in the second, and that gain is counted. One that runs out of steps may have up to 50 meV left. The size correction (after Kumagai and Oba) uses a static permittivity of 7.5 to 11.3 by axis.", "In our tests on nine oxides of Zn, Cd or main-group metals, DD-RSH-CAM's gap was always wider than the measured one, by 0.7 eV on average. So this gap may be too wide, and levels may lie nearer one edge or both than is given.", "The remaining notes are on the crystal's structure and ground state.", "The gap in r²SCAN is typically 20 to 30% too narrow, by our tests."], "caution": "Some of these results are doubtful; see the notes after them.", "structure": {"cell": {"a": 5.607, "b": 5.502, "c": 5.596, "beta": 99.7}, "sites": [["Y", "4e", 0.1953, 0.0245, 0.2863], ["O", "4e", 0.036, 0.7478, 0.51], ["F", "4e", 0.4468, 0.1868, 0.6422]], "relaxed_in": "r²SCAN", "starting_structure": "a calculated one from the Alexandria database"}, "values": {"host_band_gap_eV": 8.61, "stable_charges": [1, 0, -1], "further_charges_may_be_stable": true, "transition_levels": [{"charges": "+1/0", "above_valence_band_eV": 5.76, "below_conduction_band_eV": 2.85}, {"charges": "0/-1", "above_valence_band_eV": 6.8, "below_conduction_band_eV": 1.81}]}, "ground_state": {"method": "r²SCAN", "program": "our DFT code", "energy_above_hull_meV_per_atom": 6, "magnetic_order": "none"}, "notes_on_the_results": {"notes": ["VASP then ran DD-RSH-CAM on five of the defect's structures and on the perfect cell, with the atoms held. Those are the states that were stable in r²SCAN or might become so, and the hybrid hasn't tested any other charge. The valence-band top is the perfect cell's highest level, moved by r²SCAN's step from its k-point to the true top, and the gap of 8.6 eV is DD-RSH-CAM's by our DFT code. DD-RSH-CAM's share of exact exchange falls from 100% at short range to 33% at long range, which is the inverse of the crystal's electronic permittivity, and is half way between at 0.3 Å.", "The study in r²SCAN has these doubts. A charge more negative than −1 would be unusual for this defect, and isn't counted. Whether a charge more negative than −1 is stable isn't known, since that turns on an energy that this method can't give. The hybrid ran only on its structures, so a level beside a charge of −2 isn't settled here either.", "As the Fermi level rises through the gap, the defect's charge seems to go from +1 to 0, then −1, then −2, then −3. (+1/0) lies 5.76 eV above the valence-band top and 2.85 eV below the conduction-band bottom. (0/−1) lies 6.80 eV above the valence-band top and 1.81 eV below the conduction-band bottom. (−1/−2) isn't settled, and came out 7.95 eV above the valence-band top and 0.66 eV below the conduction-band bottom. (−2/−3) isn't settled, and came out 8.26 eV above the valence-band top and 0.35 eV below the conduction-band bottom.", "Counting from the valence-band top, the study from r²SCAN's energies, in HSE06's gap of 6.7 eV, has (+1/0) at 4.30 eV; (0/−1) at 5.40 eV; (−1/−2) at 6.36 eV. That puts (+1/0) 2.36 eV, (0/−1) 1.26 eV and (−1/−2) 0.30 eV below HSE06's conduction-band bottom. Not all of that study's levels are settled.", "At a charge of +1, its 3 nearest Y (at first 2.30 to 2.41 Å away) move about 0.15 Å outwards, its nearest O (at first 2.72 Å away) moves about 0.25 Å inwards, and its nearest F (at first 2.73 Å away) moves about 0.2 Å inwards. At a charge of 0, with one unpaired electron and 78% of the atoms' spin on three Y, its 3 nearest Y (at first 2.30 to 2.41 Å away) move by under 0.05 Å on average, its nearest O (at first 2.72 Å away) moves about 0.05 Å inwards, and its nearest F (at first 2.73 Å away) moves by under 0.05 Å on average. At a charge of −1, its 3 nearest Y (at first 2.30 to 2.41 Å away) move about 0.1 Å inwards, its nearest O (at first 2.72 Å away) moves by under 0.05 Å on average, and its nearest F (at first 2.73 Å away) moves about 0.05 Å outwards. At a charge of −2, with one unpaired electron, its 3 nearest Y (at first 2.30 to 2.41 Å away) move about 0.15 Å inwards, its nearest O (at first 2.72 Å away) moves about 0.1 Å outwards, and its nearest F (at first 2.73 Å away) moves by under 0.05 Å on average. At a charge of −3, its 3 nearest Y (at first 2.30 to 2.41 Å away) move about 0.1 Å inwards, its nearest O (at first 2.72 Å away) moves about 0.1 Å outwards, and its nearest F (at first 2.73 Å away) moves by under 0.05 Å on average.", "At a charge of −2 or −3 the defect has more electrons than its kind usually holds. The extra electrons may be trapped on the host's atoms beside it, and no run shows whether they would be lower if trapped far away.", "The remaining notes are on the crystal's structure and ground state.", "The crystal lies 6 meV per atom above another structure of this formula, a measured one (COD 2106385) in space group R-3m."]}, "run_times": {"this_property": ["Our DFT code, r²SCAN DFPT permittivity and Born charges with their ground state (12 atoms, 60 k-points, further k-points of its own for the field's response): 5 s on 16 vCPUs (AMD EPYC).", "Our DFT code, RPA@r²SCAN dielectric matrix at one q-point with its ground state (12 atoms, 4 k-points, 710 empty bands, 150 eV screening cutoff): 12 s on 16 vCPUs (AMD EPYC).", "Our DFT code, DD-RSH-CAM single point (12 atoms, 36 k-points): 38 s on 16 vCPUs (AMD EPYC).", "Our DFT code, DD-RSH-CAM's screened stand-in single point with band energies (12 atoms, 36 k-points, bands at 5 k-points): 68 s on 16 vCPUs (AMD EPYC).", "Our DFT code, r²SCAN single point (12 atoms, 60 k-points): 8 s on 4 vCPUs (AMD EPYC).", "Our DFT code, HSE06 single point with band energies (12 atoms, 36 k-points, bands at 5 k-points): 42 s on 16 vCPUs (AMD EPYC).", "Our DFT code, r²SCAN single point with band energies (12 atoms, 126 k-points, bands at 4 k-points): 10 s on 4 vCPUs (AMD EPYC).", "Our DFT code, r²SCAN DFPT Γ-point phonons, permittivity and Born charges with their ground state (12 atoms, 60 k-points, further k-points of its own for the field's response): 19 s on 16 vCPUs (AMD EPYC).", "pydefect, finite-size charge corrections, 16 runs: 2 to 3 s each on 4 vCPUs (AMD EPYC), summing to 47 s.", "Its runs, timed or not, include those on the perfect crystal, and the semilocal search for the defect's structures."]}}